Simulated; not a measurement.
{"material": "amorphous Si₀.₆Ge₀.₄O₂ on monolayer MoS₂", "family": "amorphous insulators on monolayer channels", "design": {"channel": "MoS2", "host": "Si", "guest": "Ge", "share": 0.4, "nitrogen": 0}, "what": "one cell of amorphous Si₀.₆Ge₀.₄O₂", "formula": "Ge15O76Si23", "method": "Quenched from the melt with the learned potential PET-MAD, which also gave the vibrations, and relaxed with its cell in r²SCAN (our DFT code). The gap with vibrations is from one snapshot, so its difference from the gap at rest is noisy. A gap is at Γ. It passes over one filled level for every 20 anions, and up to as many empty ones that are spread over fewer than ten atoms. The optical permittivity is from r²SCAN in VASP.", "check_against_measurements": {"summary": "This method failed its check, against 20 barriers for holes by photoemission on MoS₂ and WS₂ of one or more layers. A change of insulator was 1.31 eV off (root mean square), where 0.5 was allowed and predicting no change gives 1.28. The values were 1.0 eV off, and the worst, one each of TiO₂ and ZnO, 2.5 eV. Three changes of channel on silica were 0.95 eV off, against 0.57. Six conduction edges by internal photoemission were from 0.4 eV too low to 1.4 eV too high. These figures are from before hydrogen was tethered to the anions in the melt. The channel's gap, which the barrier for electrons subtracts, is unchecked, as are the density, the permittivity and the bonds.", "properties": {}}, "caveats": ["By our own rule, a cell is partly crystallised if its cations' strongest Bragg peak is over half a perfect crystal's. Glassy ones have 0.15 to 0.4 of it, and some lie between.", "The hybrid's gaps of these glasses can miss those of real films by about 2 eV either way. Silica's is 9.9 eV against a measured 8.9 (Afanas'ev and Stesmans, 2000)."], "quench_ps": 13.8, "partly_crystallised": false, "density_g_cm3": 2.802, "optical_permittivity_zz": 2.247, "gap_ev": {"r2scan": 4.936, "hse06": 6.158, "dielectric_dependent_pbe0": 9.065, "dielectric_dependent_pbe0_with_vibrations": 8.445}, "cations": {"Ge": {"anions_around": 4.0, "median_bond_angstrom": 1.746}, "Si": {"anions_around": 4.0, "median_bond_angstrom": 1.623}}, "largest_force_left_ev_angstrom": 0.035, "structure_from_learned_potential": {"lattice_angstrom": [[12.074, 0.0, 0.0], [0.0, 12.074, 0.0], [0.0, 0.0, 12.074]], "sites_fractional": [["O", 0.7837, 0.8561, 0.414], ["O", 0.4925, 0.0037, 0.146], ["O", 0.687, 0.7057, 0.2594], ["Si", 0.9524, 0.6313, 0.2927], ["Ge", 0.1535, 0.4708, 0.762], ["O", 0.832, 0.2068, 0.9114], ["O", 0.4926, 0.4911, 0.8787], ["Si", 0.9959, 0.9025, 0.9377], ["Ge", 0.8073, 0.7327, 0.4876], ["O", 0.1995, 0.2436, 0.184], ["Ge", 0.233, 0.7457, 0.9378], ["O", 0.3391, 0.0213, 0.9148], ["O", 0.8625, 0.6385, 0.7733], ["Ge", 0.4933, 0.3563, 0.1175], ["Si", 0.3243, 0.3, 0.7159], ["Ge", 0.8552, 0.0819, 0.8367], ["Si", 0.6536, 0.0407, 0.7081], ["O", 0.4741, 0.03, 0.5071], ["Si", 0.4779, 0.9311, 0.5978], ["O", 0.6776, 0.6623, 0.4731], ["O", 0.4607, 0.8092, 0.5478], ["O", 0.2403, 0.7572, 0.5843], ["Si", 0.6343, 0.6217, 0.3493], ["Si", 0.9497, 0.0708, 0.3332], ["O", 0.9319, 0.0766, 0.7111], ["O", 0.3741, 0.4273, 0.0731], ["O", 0.6795, 0.4982, 0.3261], ["Ge", 0.8696, 0.1352, 0.5927], ["O", 0.2895, 0.6137, 0.9518], ["Si", 0.2587, 0.2657, 0.4842], ["O", 0.4996, 0.6214, 0.3278], ["O", 0.798, 0.3264, 0.1862], ["O", 0.9977, 0.3392, 0.2613], ["O", 0.2112, 0.4488, 0.2812], ["O", 0.2427, 0.2586, 0.6163], ["Si", 0.6088, 0.3872, 0.355], ["Si", 0.4668, 0.9145, 0.2443], ["O", 0.2577, 0.381, 0.7988], ["O", 0.0927, 0.7195, 0.9663], ["O", 0.0786, 0.5002, 0.8794], ["O", 0.1177, 0.5358, 0.1056], ["O", 0.4903, 0.1432, 0.3141], ["O", 0.8427, 0.1344, 0.285], ["Ge", 0.0474, 0.5833, 0.9904], ["O", 0.0622, 0.1139, 0.2698], ["O", 0.2194, 0.5829, 0.7038], ["O", 0.7805, 0.8975, 0.1763], ["O", 0.1252, 0.9387, 0.9167], ["O", 0.242, 0.7786, 0.7981], ["O", 0.3866, 0.9621, 0.6942], ["Si", 0.9105, 0.3982, 0.1794], ["Si", 0.4112, 0.0744, 0.398], ["O", 0.3727, 0.9662, 0.3266], ["O", 0.7354, 0.0083, 0.8092], ["O", 0.9369, 0.0883, 0.4694], ["O", 0.6109, 0.3987, 0.0403], ["O", 0.3112, 0.1521, 0.4369], ["O", 0.0877, 0.6257, 0.2979], ["O", 0.9031, 0.5255, 0.2227], ["Ge", 0.9568, 0.261, 0.9688], ["Ge", 0.1381, 0.3262, 0.2865], ["O", 0.9224, 0.7394, 0.2219], ["Ge", 0.4088, 0.0648, 0.7947], ["O", 0.1414, 0.2809, 0.4228], ["O", 0.9039, 0.5876, 0.98], ["O", 0.5581, 0.4091, 0.4769], ["O", 0.4667, 0.2153, 0.1019], ["O", 0.7254, 0.1098, 0.614], ["O", 0.2005, 0.0445, 0.0938], ["O", 0.9553, 0.9432, 0.2886], ["O", 0.9454, 0.3835, 0.048], ["O", 0.8568, 0.4273, 0.8118], ["Si", 0.2376, 0.971, 0.9868], ["Si", 0.9126, 0.8669, 0.1855], ["Si", 0.1214, 0.1392, 0.1492], ["Si", 0.9269, 0.7467, 0.7292], ["O", 0.5156, 0.3739, 0.2592], ["O", 0.5815, 0.9081, 0.3157], ["Ge", 0.4325, 0.4387, 0.539], ["Si", 0.3913, 0.686, 0.2774], ["O", 0.9276, 0.0164, 0.9373], ["Ge", 0.3606, 0.7092, 0.522], ["O", 0.0533, 0.4238, 0.6689], ["Ge", 0.4048, 0.5409, 0.9877], ["O", 0.9034, 0.6454, 0.418], ["O", 0.5294, 0.6017, 0.0437], ["O", 0.8557, 0.779, 0.6172], ["Ge", 0.9495, 0.3461, 0.7336], ["O", 0.4134, 0.5802, 0.5606], ["O", 0.8858, 0.2781, 0.6221], ["Si", 0.1797, 0.5631, 0.222], ["O", 0.025, 0.2757, 0.8399], ["O", 0.2825, 0.8477, 0.0255], ["O", 0.3199, 0.7182, 0.3853], ["O", 0.43, 0.3647, 0.6631], ["O", 0.5494, 0.1011, 0.7721], ["O", 0.7095, 0.5514, 0.907], ["O", 0.9404, 0.8327, 0.8338], ["Si", 0.5272, 0.1289, 0.1846], ["O", 0.6889, 0.2792, 0.3608], ["O", 0.9767, 0.8731, 0.0689], ["O", 0.0288, 0.1734, 0.0585], ["Si", 0.7483, 0.2221, 0.2541], ["Si", 0.5985, 0.5106, 0.9642], ["Ge", 0.7076, 0.8458, 0.2899], ["O", 0.6586, 0.1554, 0.1802], ["O", 0.2992, 0.6238, 0.2002], ["O", 0.3521, 0.1948, 0.7893], ["Si", 0.1849, 0.7121, 0.6959], ["O", 0.4316, 0.7922, 0.2059], ["O", 0.6021, 0.9317, 0.6494], ["O", 0.0522, 0.7219, 0.6896], ["O", 0.3336, 0.374, 0.4557], ["Si", 0.8375, 0.548, 0.868]]}, "structure_after_r2scan": {"lattice_angstrom": [[12.192, -0.084, 0.157], [-0.084, 12.39, -0.538], [0.157, -0.538, 11.604]], "sites_fractional": [["O", 0.7756, 0.8509, 0.4197], ["O", 0.5059, 0.9935, 0.1294], ["O", 0.6926, 0.6957, 0.2491], ["Si", 0.9605, 0.6376, 0.2919], ["Ge", 0.1537, 0.4688, 0.7495], ["O", 0.839, 0.2039, 0.923], ["O", 0.5082, 0.4854, 0.8823], ["Si", 0.9956, 0.9064, 0.9354], ["Ge", 0.8003, 0.733, 0.4891], ["O", 0.1985, 0.2464, 0.1908], ["Ge", 0.2408, 0.736, 0.9468], ["O", 0.3237, 0.0483, 0.9185], ["O", 0.8539, 0.6348, 0.7889], ["Ge", 0.4868, 0.3425, 0.1088], ["Si", 0.3312, 0.3168, 0.7259], ["Ge", 0.8492, 0.0751, 0.846], ["Si", 0.6452, 0.0445, 0.7202], ["O", 0.4698, 0.0343, 0.4997], ["Si", 0.467, 0.9445, 0.5934], ["O", 0.6754, 0.6597, 0.468], ["O", 0.4448, 0.8211, 0.5461], ["O", 0.2283, 0.7493, 0.5829], ["Si", 0.6324, 0.6188, 0.3375], ["Si", 0.9387, 0.0764, 0.331], ["O", 0.9236, 0.0736, 0.7135], ["O", 0.3729, 0.4112, 0.0592], ["O", 0.6683, 0.495, 0.3062], ["Ge", 0.8593, 0.1333, 0.6018], ["O", 0.322, 0.6203, 0.9368], ["Si", 0.2647, 0.2667, 0.4848], ["O", 0.5003, 0.6295, 0.3196], ["O", 0.8124, 0.3187, 0.1895], ["O", 0.0035, 0.3552, 0.2766], ["O", 0.2156, 0.4582, 0.2924], ["O", 0.2554, 0.2614, 0.6228], ["Si", 0.5996, 0.3913, 0.3482], ["Si", 0.4738, 0.9083, 0.226], ["O", 0.2528, 0.3955, 0.8108], ["O", 0.1219, 0.7102, 0.0269], ["O", 0.0809, 0.5401, 0.8592], ["O", 0.1313, 0.51, 0.0975], ["O", 0.4954, 0.1386, 0.3067], ["O", 0.8304, 0.1342, 0.289], ["Ge", 0.0585, 0.5825, 0.0028], ["O", 0.0464, 0.1255, 0.2673], ["O", 0.2124, 0.5651, 0.6672], ["O", 0.7847, 0.8787, 0.172], ["O", 0.1222, 0.943, 0.9118], ["O", 0.2086, 0.7499, 0.8049], ["O", 0.3762, 0.989, 0.6922], ["Si", 0.9179, 0.3993, 0.1889], ["Si", 0.4117, 0.0744, 0.3882], ["O", 0.3769, 0.9648, 0.3089], ["O", 0.7265, 0.0079, 0.8172], ["O", 0.9285, 0.0914, 0.4722], ["O", 0.6099, 0.3862, 0.0417], ["O", 0.3108, 0.1523, 0.4267], ["O", 0.0944, 0.6294, 0.2905], ["O", 0.9064, 0.5276, 0.2271], ["Ge", 0.9664, 0.2589, 0.9702], ["Ge", 0.1418, 0.3383, 0.2982], ["O", 0.9349, 0.7399, 0.2217], ["Ge", 0.4041, 0.0892, 0.8038], ["O", 0.1465, 0.2876, 0.4322], ["O", 0.9167, 0.5922, 0.9979], ["O", 0.5558, 0.4278, 0.4779], ["O", 0.4693, 0.201, 0.0898], ["O", 0.7173, 0.1109, 0.627], ["O", 0.1949, 0.0416, 0.1038], ["O", 0.9502, 0.9492, 0.288], ["O", 0.9567, 0.3831, 0.0526], ["O", 0.8632, 0.4302, 0.8244], ["Si", 0.2338, 0.9754, 0.9823], ["Si", 0.9161, 0.8599, 0.1844], ["Si", 0.1196, 0.1438, 0.1508], ["Si", 0.9204, 0.7299, 0.7301], ["O", 0.5005, 0.3671, 0.2586], ["O", 0.5827, 0.9, 0.3038], ["Ge", 0.4278, 0.4536, 0.5409], ["Si", 0.3976, 0.6864, 0.2625], ["O", 0.9173, 0.0092, 0.944], ["Ge", 0.353, 0.7149, 0.5162], ["O", 0.0536, 0.4076, 0.6609], ["Ge", 0.4088, 0.5313, 0.9924], ["O", 0.909, 0.6575, 0.4219], ["O", 0.5268, 0.5836, 0.0715], ["O", 0.8408, 0.7688, 0.6305], ["Ge", 0.9499, 0.3449, 0.7377], ["O", 0.4106, 0.5938, 0.551], ["O", 0.8741, 0.2733, 0.6317], ["Si", 0.1879, 0.5572, 0.218], ["O", 0.0295, 0.2806, 0.8368], ["O", 0.2921, 0.8605, 0.0043], ["O", 0.3205, 0.7245, 0.3734], ["O", 0.4253, 0.3922, 0.6705], ["O", 0.5473, 0.1076, 0.7968], ["O", 0.7186, 0.5481, 0.9408], ["O", 0.9509, 0.8229, 0.8319], ["Si", 0.5331, 0.1216, 0.1702], ["O", 0.6784, 0.2877, 0.3543], ["O", 0.9814, 0.8692, 0.0645], ["O", 0.0428, 0.1737, 0.0466], ["Si", 0.7474, 0.2226, 0.2492], ["Si", 0.6036, 0.5006, 0.981], ["Ge", 0.7071, 0.8347, 0.2868], ["O", 0.6622, 0.1557, 0.1636], ["O", 0.308, 0.6122, 0.1853], ["O", 0.3709, 0.2241, 0.8009], ["Si", 0.1683, 0.6891, 0.6845], ["O", 0.4346, 0.7855, 0.1863], ["O", 0.588, 0.9427, 0.648], ["O", 0.0368, 0.6907, 0.6714], ["O", 0.3392, 0.3707, 0.4556], ["Si", 0.8421, 0.5504, 0.8867]]}, "run_times": ["r²SCAN and HSE06 on the channel in our DFT code, 2 runs (3 to 12 atoms): 8 to 30 s each on 16 vCPUs (AMD EPYC, Intel Xeon).", "melt, quench and vibrations of the glass with PET-MAD, 6 runs (114 atoms): 1,279 to 2,424 s each on 4 vCPUs (AMD EPYC, Intel Xeon).", "r²SCAN relaxation of the glass in our DFT code, 6 runs (114 atoms): 92 to 279 s each on 16 vCPUs (AMD EPYC, Intel Xeon).", "levels of the glass in our DFT code, once with HSE06 and twice with dielectric-dependent PBE0, 6 runs (114 atoms): 265 to 495 s each on 16 vCPUs (AMD EPYC, Intel Xeon).", "melt and quench of the film with PET-MAD, 16 runs (138 atoms): 881 to 2,428 s each on 4 vCPUs (AMD EPYC, Intel Xeon).", "relaxation of the sheet on the film with PET-MAD and D3, 16 runs (174 atoms): 375 to 649 s each on 4 vCPUs (AMD EPYC, Intel Xeon).", "r²SCAN+rVV10 relaxation of the stack in our DFT code, 16 runs (174 atoms): 62 to 186 s each on 16 vCPUs (AMD EPYC, Intel Xeon)."]}